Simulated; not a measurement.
{"formula": "Bi2Sn5S8", "space_group": "P-3m1", "property": "one free layer's structure and bands, and the energy to peel it off the crystal", "method": {"name": "r²SCAN+rVV10, with HSE06 for the gap that is marked so", "program": "dft", "known_error": "In our tests its exfoliation energies lay within the wide scatter of measurements for three crystals and 35% under the one measurement for a fourth, the gaps of 11 monolayers were on average a fifth narrower than tunnelling spectra give on a substrate (which itself narrows them), and the ionisation energies of three dichalcogenides were within 0.15 eV of the usual values on a substrate, so that with the narrow gaps their affinities came out 0.4 to 0.6 eV too large, while wide-gap BN's ionisation energy was 1.5 eV too small. Those tests were all without HSE06."}, "notes": ["The layer's other figures leave out spin–orbit coupling.", "The shortest contact between the crystal's layers is S–S.", "The layer was relaxed with about 14 Å of vacuum between its images, keeping its symmetry, and wasn't tested for distortions or unstable vibrations. Its cell is converged to about 0.3% by its stress, with any steps made between relaxations in fixed cells.", "The space group and the ground state are the bulk crystal's, as are the sizes of the errors in the later notes, though their warnings about the method hold for the layer too."], "caution": "Some of these results are doubtful; see the notes after them.", "structure": {"free_layer": {"layer_group_in_its_standard_setting": "p-3m1", "cell": {"a": 4.063, "b": 4.063, "gamma": 120.0}, "columns": ["element", "x", "y", "height_Å"], "atoms": [["Bi", 0.0, 0.0, -10.284], ["Bi", 0.0, 0.0, 10.284], ["Sn", 0.6667, 0.3333, -6.756], ["Sn", 0.3333, 0.6667, -3.374], ["Sn", 0.0, 0.0, 0.0], ["Sn", 0.6667, 0.3333, 3.374], ["Sn", 0.3333, 0.6667, 6.756], ["S", 0.6667, 0.3333, -11.674], ["S", 0.3333, 0.6667, -8.406], ["S", 0.0, 0.0, -5.048], ["S", 0.6667, 0.3333, -1.683], ["S", 0.3333, 0.6667, 1.683], ["S", 0.0, 0.0, 5.048], ["S", 0.6667, 0.3333, 8.406], ["S", 0.3333, 0.6667, 11.674]], "relaxed_in": "r²SCAN+rVV10"}, "bulk_crystal": {"cell": {"a": 4.063, "c": 26.067}, "sites": [["Bi", "2c", 0, 0, 0.3942], ["Sn", "1a", 0, 0, 0], ["Sn", "2d", "1/3", "2/3", 0.1293], ["Sn", "2d", "1/3", "2/3", 0.741], ["S", "2c", 0, 0, 0.1935], ["S", "2d", "1/3", "2/3", 0.3223], ["S", "2d", "1/3", "2/3", 0.5524], ["S", "2d", "1/3", "2/3", 0.9355]], "relaxed_in": "r²SCAN+rVV10", "starting_structure": "a calculated one, made by putting other elements into a structure from the Materials Project or the Crystallography Open Database and relaxing it with the learned potential PET-OMat"}}, "values": {"exfoliation_energy_meV_per_Å2": 18.0, "exfoliation_energy_meV_per_atom": 17, "layer_band_gap_eV": 0.11, "layer_gap_is_direct": false, "layer_least_direct_gap_eV": 0.28, "layer_valence_top_at": "M", "layer_conduction_bottom_at": "Γ", "layer_band_gap_hse06_eV": 0.25, "layer_band_gap_with_spin_orbit_eV": 0.0, "layer_ionisation_energy_eV": 5.29, "layer_electron_affinity_eV": 5.18, "layer_magnetic_order": "none", "layer_thickness_between_outermost_nuclei_Å": 23.35, "layer_strain_when_freed_percent": 0.0, "layer_spacing_in_the_crystal_Å": 26.07, "shortest_contact_between_layers_Å": 3.6}, "ground_state": {"method": "r²SCAN+rVV10", "program": "dft", "energy_above_hull_meV_per_atom": 72, "magnetic_order": "none"}, "notes_on_the_results": {"notes": ["Where the edges lie is less sure than the gap, since other valleys may come close.", "In HSE06, by the DFT code, at the same positions and without spin–orbit coupling, the layer's gap is 0.25 eV, indirect by 0.13 eV. The crystal's gap in HSE06 is 0.19 eV.", "In the DFT code's r²SCAN+rVV10, the layer's gap is none, or under 0.05 eV, with spin–orbit coupling and 0.11 eV without. The coupling may have inverted the bands, which wasn't tested.", "The remaining notes are on the crystal's structure and ground state.", "The ground state's bands, in r²SCAN+rVV10, touch or overlap only slightly, and that functional can close a real gap.", "Spin–orbit coupling takes the ground state's density of states at the Fermi level from 0.01 to 0.06 per eV per atom."]}, "run_times": {"this_property": ["r²SCAN+rVV10 single point, 6 runs (15 atoms): from 11 s (196 k-points, cell with vacuum) to 49 s (588 k-points) on 16 vCPUs (AMD EPYC), summing to 2.4 min.", "r²SCAN+rVV10 single point, 2 runs (15 atoms, cell with vacuum): 12 s (36 k-points) and 16 s (64 k-points) on 4 vCPUs (AMD EPYC).", "r²SCAN+rVV10 relaxation in a fixed cell, 2 runs (15 atoms, 196 k-points, cell with vacuum): 15 s (5 steps) and 17 s (4 steps) on 16 vCPUs (AMD EPYC).", "r²SCAN+rVV10 single point with band energies, 6 runs (15 atoms, 64 k-points, cell with vacuum): from 10 s (bands at 30 k-points) to 21 s (bands at 63 k-points) on 16 vCPUs (AMD EPYC), summing to 97 s.", "HSE06 single point with band energies, 5 runs (15 atoms, 49 k-points, bands at 4 k-points): from 31 s to 63 s (cell with vacuum) on 16 vCPUs, summing to 3.8 min.", "r²SCAN+rVV10+SOC single point with band energies (15 atoms, 36 k-points, bands at 9 k-points, cell with vacuum): 19 s on 16 vCPUs (AMD EPYC).", "Together these used 2.3 vCPU-hours."]}}